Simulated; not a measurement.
{"formula": "Fe2SeS3", "space_group": "Pm", "property": "elastic stiffness", "method": {"name": "r²SCAN, from the stresses under strains of about 1% with the atoms relaxed, at 0 K", "program": "dft", "known_error": "In our tests of r²SCAN on semiconductors and insulators without moments, the bulk modulus was typically 6% from the measured one (167 crystals), and the shear modulus 4%, mostly too high (57)."}, "notes": ["The constants are the independent ones, in Voigt's notation, with x along a and y in the plane of a and b.", "The first three moduli are a polycrystal's, as Hill's means of Reuss's and Voigt's bounds, and they give the sound speeds and the Debye temperature. The hydrostatic bulk modulus is a single crystal's, in the limit of zero pressure. The minimum conductivity is Cahill's estimate of what vibrations alone would carry in the same solid fully disordered, at high temperature, and isn't the crystal's.", "An elastically stable crystal can still have unstable vibrations."], "structure": {"cell": {"a": 4.528, "b": 3.431, "c": 5.496, "beta": 90.92}, "sites": [["Fe", "1a", 0, 0, 0], ["Fe", "1b", 0.4854, 0.5, 0.5123], ["Se", "1a", 0.7895, 0, 0.382], ["S", "1a", 0.2037, 0, 0.6358], ["S", "1b", 0.2919, 0.5, 0.1292], ["S", "1b", 0.7, 0.5, 0.8816]], "relaxed_in": "r²SCAN", "starting_structure": "a calculated one from the Open Quantum Materials Database"}, "values": {"bulk_modulus_GPa": 146, "shear_modulus_GPa": 124, "young_modulus_GPa": 289, "poisson_ratio": 0.17, "elastically_stable": true, "elastic_constants_GPa": {"C11": 294, "C12": 95.2, "C13": 38.2, "C22": 291, "C23": 39.9, "C33": 379, "C44": 97.1, "C55": 134, "C66": 136, "C15": 4.9, "C25": -0.9, "C35": -6.2, "C46": -1.3}, "density_g_per_cm3": 5.58, "hydrostatic_bulk_modulus_GPa": 145, "bulk_modulus_bounds_GPa": [145, 146], "shear_modulus_bounds_GPa": [121, 126], "universal_anisotropy_index": 0.22, "bulk_over_shear_modulus": 1.18, "young_moduli_along_x_y_z_GPa": [261, 258, 371], "linear_compressibilities_along_x_y_z_per_TPa": [2.36, 2.37, 2.15], "longitudinal_sound_speed_km_per_s": 7.46, "transverse_sound_speed_km_per_s": 4.71, "mean_sound_speed_km_per_s": 5.18, "debye_temperature_K": 636, "minimum_lattice_thermal_conductivity_W_per_m_K": 1.6}, "ground_state": {"method": "r²SCAN", "program": "dft", "energy_above_hull_meV_per_atom": 31, "magnetic_order": "none"}, "notes_on_the_results": {"notes": ["The remaining notes are on the crystal's structure and ground state.", "At its size, the gap in r²SCAN is typically 20 to 40% too narrow, by our tests, and can be under half the real one."]}, "run_times": {"this_property": ["r²SCAN relaxation in a fixed cell for the elastic constants, 4 runs (6 atoms, 200 k-points, 4 steps): 20 to 26 s each on 4 vCPUs (AMD EPYC), summing to 88 s.", "r²SCAN relaxation in a fixed cell for the elastic constants, 4 runs (6 atoms, 200 k-points, 4 steps): 10 to 15 s each on 16 vCPUs (AMD EPYC), summing to 50 s.", "Together these used 19 vCPU-minutes."]}}